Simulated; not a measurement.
{"formula": "FeB", "space_group": "Pnma", "property": "phonon-limited electrical resistivity", "method": {"name": "An attempt at harmonic phonons and their coupling to each spin's electrons by linear response in PBEsol, without spin–orbit coupling, and then at the Boltzmann equation with the spins held as they came out, whose result our own script scales to the converged plasma energies", "program": "dft"}, "notes": ["Magnons and disorder of the spins are left out. They add to the resistivity and mix the two spins' currents, the more so the nearer the ordering temperature is, which isn't calculated here.", "These numbers are for spins that are held in order, which can itself make directions differ. If the real crystal orders only below 300 K, or not at all, then at 300 K its current isn't polarised, and any disordered moments may scatter more than the phonons do.", "It's in PBEsol since the DFT code's linear response in r²SCAN doesn't take magnets.", "The remaining notes are on the crystal's structure and ground state.", "A real form can lie above another if it is made at high pressure or temperature. DFT can also misrank two forms, as r²SCAN puts rutile above anatase, and hcp Co above bcc.", "r²SCAN puts the magnetic metals Cr, Fe and Co too low in energy beside many of their compounds, so one that has been made can seem unstable, most of all where that element is among its competing phases.", "r²SCAN can give a metal moments that are too large, or that the real one lacks, and can choose the wrong order."], "caution": "Some of these results are doubtful; see the notes after them.", "structure": {"cell": {"a": 5.488, "b": 2.926, "c": 4.05}, "sites": [["Fe", "4c", 0.1806, 0.25, 0.1207], ["B", "4c", 0.0357, 0.25, 0.6155]], "relaxed_in": "r²SCAN", "starting_structure": "a measured one from the Crystallography Open Database"}, "values": {"resistivity_300K_microohm_cm": null}, "measured": ["The measured Curie temperature is 590 K, on an arc-melted and annealed sample (quoted by Bhaskar et al., arXiv:2411.19029, 2024)."], "ground_state": {"method": "r²SCAN", "program": "dft", "energy_above_hull_meV_per_atom": 20, "magnetic_order": "antiferromagnetic"}, "notes_on_the_results": {"notes": ["No value is given. PBEsol loses or turns 41% of its moments, so the response would be of another state than the ground state's. Either state may be the real one.", "The run's numbers follow all the same. They may be far off.", "The DFT code relaxed the crystal again in PBEsol, starting from the ground state's magnetic order, where its volume is 4.8% smaller and its cell's proportions change by 3%. The moments within its atoms' spheres are 41% below the ground state's. Linear response gave its harmonic phonons and their coupling to each spin's electrons, on a mesh that stands for a supercell 11 Å wide.", "With the spins held as they came out, the Boltzmann equation gives a perfect crystal 103 μΩ cm from phonons at 300 K, as the inverse of its mean conductivity. It is 247 along a, 73.0 along b and 88.1 along c. The mean free path, weighted by the current, is 1.57 nm. That is so short that a real crystal's resistivity would begin to saturate.", "Carriers, in PBEsol: those of each spin have a plasma energy of 1.95 eV and 0.35 states per eV per atom, with λ = 0.74 and λ_tr = 0.81. λ_tr counts each collision by how much it turns the current.", "The two spins conduct alike along every direction, so the current isn't polarised.", "By Drude's formula, the resistivity is scaled from the plasma energies on the Fermi surface's mesh to the converged ones. On half as many points along each axis of that mesh, it differs by up to 4%. For any spin that carries much of the current, the full mesh's density of states is within 3% of the converged one. The phonons' own mesh wasn't refined. At q = (0, 0, 0.5), q = (0, 0.5, 0.5), q = (0.25, 0, 0), q = (0.25, 0, 0.5), q = (0.25, 0.5, 0) and q = (0.25, 0.5, 0.5) in the reciprocal axes of the cell that is given, where a distortion would double the magnetic cell, the phonons are merely interpolated, so an instability there could be missed.", "The remaining notes are on the crystal's structure and ground state.", "The crystal lies 20 meV per atom above another structure of this formula, one from the Materials Project in space group Cmcm.", "In its magnetic order, a distortion strains the crystal by up to 0.3% and shifts atoms by up to 0.04 Å, which is averaged out in the structure that is given."], "on_the_method": {"known_error": "It leaves out magnons and disorder of the spins, and in our tests it gave 0.24 to 0.79 times the measured resistivities of seven magnets that are ordered at 300 K, and Fe's current a polarisation of 21%, against 77% measured in a film (arXiv:2412.20531). Those runs had passed the checks that this one failed."}}, "run_times": {"this_property": ["PBEsol single point (16 atoms, 80 k-points, spin-polarised): 10 s on 4 vCPUs (AMD EPYC).", "PBEsol single point (16 atoms, 720 k-points, spin-polarised): 14 s on 16 vCPUs (AMD EPYC).", "PBEsol relaxation (16 atoms, 280 k-points, spin-polarised, 8 steps): 14 s on 16 vCPUs (AMD EPYC).", "PBEsol DFPT electron–phonon coupling with its ground state and Boltzmann resistivity (16 atoms, 324 k-points, 12-point q-mesh, 6,144-point fine k- and q-mesh, spin-polarised): 4.3 h on 60 vCPUs (Intel Xeon).", "Together these used 260 vCPU-hours."]}}